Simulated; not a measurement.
{"formula": "Ti3Bi", "space_group": "Cmcm", "property": "orbital make-up of the electronic states", "method": {"name": "r²SCAN, with Löwdin's projections of the states", "program": "our DFT code", "known_error": "In our tests on 61 crystals, our DFT code and VASP agreed within 0.05 eV on a centre and 1 point on a share nine times in ten, but another choice of orbitals often changes a share by 10 to 60% of itself, and typically moves a centre by 0.1 eV, or by 0.3 for an early metal's d and 0.7 for a metal's p."}, "notes": ["Our DFT code projects the states on free atoms' orbitals, made orthogonal by Löwdin's method, and our own script averages over energy, so counts and shares are approximate.", "A shell's centre is the mean energy of the middle 80% of its filled states, over all its element's atoms, and its marks are the means around their 10% and 90% points. Its count includes its share of the bonds, so a formally empty shell has one too.", "Energies are from the Fermi level, and states are counted down to −17 eV. A shell may have gaps between its marks, so its centre is a mean and needn't be a level. Weight in a distant band can pull a mark far out, and the centre too.", "Densities of states are of both spins, and are converged to about 5%, except beside narrow peaks and in dips. Those at the Fermi level are averaged over about 0.1 eV, so beside a steep edge they take in its tail.", "The rest of the states lies in shells that aren't named, such as most elements' outer s, or in no orbital, as between the atoms. Most metals' empty p shells aren't projected on, so their neighbours' counts and shares take in part of that weight.", "These states are calculated without spin–orbit coupling, which would split Bi 6p.", "The remaining notes are on the crystal's structure and ground state.", "r²SCAN can give a metal moments that are too large, or that the real one lacks, and can choose the wrong order."], "caution": "The crystal's structure or ground state is in some doubt; see the notes after the results.", "values": {"filled_shells": {"Ti 3d": {"electrons_per_atom": 3.0, "centre_eV": -1.29, "lower_mark_eV": -3.7, "upper_mark_eV": -0.3}, "Bi 6s": {"electrons_per_atom": 1.6, "centre_eV": -12.17, "lower_mark_eV": -12.7, "upper_mark_eV": -10.2}, "Bi 6p": {"electrons_per_atom": 3.8, "centre_eV": -4.03, "lower_mark_eV": -5.6, "upper_mark_eV": -2.3}}, "states_at_the_fermi_level_per_eV_per_atom": 0.68, "mean_states_per_eV_per_atom_in_ranges_from_the_fermi_level": {"−1.5 to 0 eV": 1.15, "−0.3 to 0 eV": 0.73, "0 to 0.3 eV": 0.79, "0 to 1.5 eV": 1.01}, "shares_at_the_fermi_level_percent": {"Ti 3d": 90, "Bi 6p": 3, "the rest": 7}, "states_at_the_fermi_level_per_eV_per_atom_of_its_element": {"Ti 3d": 0.82, "Bi 6s": 0.005, "Bi 6p": 0.083}}, "structure": {"cell": {"a": 6.249, "b": 9.967, "c": 4.819}, "sites": [["Ti", "4c", 0, 0.1283, 0.25], ["Ti", "8g", 0.2412, 0.4098, 0.25], ["Bi", "4c", 0, 0.6695, 0.25]], "relaxed_in": "r²SCAN", "starting_structure": "a calculated one from the Open Quantum Materials Database"}, "ground_state": {"method": "r²SCAN", "program": "our DFT code", "energy_above_hull_meV_per_atom": 26, "magnetic_order": "antiferromagnetic"}, "notes_on_the_results": {"notes": ["Within 1.5 eV of the Fermi level the density of states, per eV and atom and averaged over about 0.1 eV, is highest (1.78) at −0.90 eV. It stays above half of that from −1.33 to −0.23 eV. Within 1.5 eV of the Fermi level it is lowest (0.53) at the lower end of that range.", "The remaining notes are on the crystal's structure and ground state.", "The crystal lies 26 meV per atom above another structure of this formula, one from our own calculations in space group C2/m.", "In its magnetic order, a distortion strains the crystal by up to 1.1% and shifts atoms by up to 0.05 Å, which is averaged out in the structure that is given."]}, "run_times": {"this_property": ["Our DFT code, r²SCAN single point with density of states (16 atoms, 192 k-points, 1,078-point k-mesh for the density of states, spin-polarised): 6.3 min on 16 vCPUs (Intel Xeon)."]}}